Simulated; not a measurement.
{"formula": "Zn2Fe3RhO8", "space_group": "R-3m", "property": "a calculation that gave no result", "of": {"calculation": "magnetocrystalline anisotropy", "settings": {"functional": "r2SCAN", "self-consistent": false}}, "method": {"name": "magnetocrystalline anisotropy, for the crystal as relaxed in r²SCAN+U (U = 2.5 eV on Fe)", "program": "dft"}, "notes": ["The remaining notes are on the crystal's structure and ground state.", "In our tests on oxides, the gap in r²SCAN with a U missed measured ones by 0.5 eV on average, and was about as often too wide as too narrow.", "r²SCAN+U can choose the wrong magnetic order, or give one to a crystal that really has none."], "structure": {"cell": {"a": 5.986, "c": 14.63}, "sites": [["Zn", "6c", 0, 0, 0.373], ["Fe", "9d", 0.5, 0, 0.5], ["Rh", "3a", 0, 0, 0], ["O", "6c", 0, 0, 0.2395], ["O", "18h", 0.155, 0.845, 0.0874]], "relaxed_in": "r²SCAN+U (U = 2.5 eV on Fe)", "starting_structure": "a guess, made by putting other elements into another crystal's structure, and relaxing or resizing it with learned potentials"}, "ground_state": {"method": "r²SCAN+U", "program": "dft", "energy_above_hull_meV_per_atom": 0, "magnetic_order": "antiferromagnetic"}, "notes_on_the_results": {"notes": ["The anisotropy is not settled, since spin–orbit coupling cants the spins or mixes the levels too strongly for second variation to hold. Second variation gives K = −0.389 MJ/m³, which isn't given as a value. Spin–orbit coupling is added to the collinear state by second variation. In r²SCAN the spin moments within atomic spheres are Fe ±3.93, O1 ±0.31, O2 ±0.21 μB. This calculation leaves out the U, so its moments and gap differ from the ground state's. The magnetic atoms are taken to be those of Fe. Without spin–orbit coupling, and on a rough k-mesh, the gap is about 0.8 eV. The finest k-mesh has 392 points, with 167 empty bands and a smearing of 0.05 eV."]}, "run_times": {"this_calculation": ["r²SCAN single point with force-theorem magnetic anisotropy (28 atoms, 32 k-points, spin-polarised): 71 s on 4 vCPUs (AMD EPYC).", "r²SCAN single point with force-theorem magnetic anisotropy, 2 runs (28 atoms, 49 k-points, spin-polarised): 45 s and 86 s (392-point k-mesh for the non-self-consistent bands) on 16 vCPUs (AMD EPYC).", "pymatgen, Ewald sums of magnetic dipoles: 1 s on 4 vCPUs (AMD EPYC).", "Together these used 40 vCPU-minutes."]}}